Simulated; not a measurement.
{"formula": "La2Sb2TeS", "space_group": "P4mm", "property": "optical response and colour of a metal", "method": {"name": "r²SCAN+rVV10", "program": "dft", "known_error": "In our tests on 21 metals, its reflectance near 633 nm missed the measured one by 4 percentage points in the median, but by 19 to 28 in copper, TiN and AuAl₂, and in an earlier test by 38 in VN."}, "notes": ["The spectrum is that of independent particles, without local fields or spin–orbit coupling. The free electrons' damping isn't calculated, but taken as 0.1 eV. The transitions between bands are smeared by 0.1 eV, and their lifetimes, which would smooth peaks and dips, are left out.", "A reflectance is a flat surface's at normal incidence, and the colour is that of its mirror reflection in daylight. They and ε are means over polarisations. The film is free-standing and has that mean ε, and the sunlight is AM1.5G. The sphere is far smaller than the wavelength, and a value for a range is a mean over photon energy. The dip is the lowest clear local minimum from 390 to 750 nm, and its place is only rough.", "r²SCAN+rVV10 misplaces the f levels of La, so the transitions from or to them are unreliable.", "The lowest plasmon is taken as the first energy at which ε₁ rises through zero with an ε₂ under 2, or under 5 if that zero is sharp. The strongest peak of energy loss can lie far higher. Over 8 eV ε₁ often grazes zero, so the plasmon can be many eV wide, and another zero could have counted. Its energy hasn't been tested against measurement."], "values": {"unscreened_plasma_energy_of_free_electrons_eV": 4.35, "least_unscreened_plasma_energy_over_polarisations_eV": 0.35, "polarisation_of_plasmon_and_onset": "across c", "lowest_plasmon_eV": 15.09, "interband_onset_eV": null, "reflectance_percent": {"450 nm": 31, "550 nm": 30, "633 nm": 34, "650 nm": 37}, "permittivity_at_633_nm": {"ε1": 3.1, "ε2": 4.1}, "dip_in_reflectance": {"wavelength_nm": 580, "reflectance_percent": 27}, "interband_ε2": {"0.5 eV": 1.3, "0.75 eV": 1.1, "1 eV": 13, "1.25 eV": 10, "1.5 eV": 5.2, "2 eV": 3.8, "3 eV": 8.7, "5 eV": 9.6}, "colour_CIELAB": {"L*": 62, "a*": 2, "b*": -2, "C*": 3}, "sunlight_absorbed_by_an_opaque_piece_percent": 51, "daylight_through_a_10_nm_film_percent": 59, "width_of_hyperbolic_range_eV": 0.63, "absorption_of_a_small_sphere_in_water_um2_per_um3": {"400 to 700 nm": 17, "700 to 1350 nm": 7.8}, "mean_interband_ε2_from_800_to_2500_nm": 6.6}, "structure": {"cell": {"a": 4.283, "c": 9.443}, "sites": [["La", "1a", 0, 0, 0], ["La", "1b", 0.5, 0.5, 0.4205], ["Sb", "2c", 0.5, 0, 0.7092], ["Te", "1a", 0, 0, 0.3344], ["S", "1b", 0.5, 0.5, 0.0747]], "relaxed_in": "r²SCAN+rVV10", "starting_structure": "a calculated one from the Open Quantum Materials Database"}, "ground_state": {"method": "r²SCAN+rVV10", "program": "dft", "energy_above_hull_meV_per_atom": 57, "magnetic_order": "none"}, "notes_on_the_results": {"notes": ["The free electrons' plasma energy is 4.35 eV (5.3 across c and 0.3 along c). The plasmon is given for light polarised across c, where the crystal conducts best. That polarisation's ε₁ first rises through zero at 2.03 eV, but with an ε₂ of 4.4 that is too damped to count as a plasmon. With such a loss a zero counts only if its width is under a fifth of its energy, and this one's width is 0.60 eV. The lowest zero that is sharp, or has little loss, is the plasmon at 15.09 eV.", "Up to 8 eV, the mean ε₂ of the transitions between bands has local peaks of 14 at 1.1 eV and 11 at 3.7 eV. For light polarised across c, the ε₂ of the transitions between bands is already over 1 at 0.3 eV, the lowest energy that is looked at, so no onset is given. A clear window, in which it stays under 1 just above the plasmon, is looked for only where the plasmon lies under 5 eV.", "At 633 nm, by axis, ε is −1.0 + 4.4i across c and 11 + 3.5i along c. Depending on the polarisation, it reflects 35% across c and 31% along c, a contrast of 4 points.", "Between 0.5 and 5 eV, a small sphere of it in water absorbs with its most prominent peak at 1.84 eV, where its cross-section for each volume is 31 μm² per μm³ and ε is −3.0 + 4.3i for the polarisation that absorbs most. By 5 eV that cross-section has risen further, to 47. The sphere's plasmon needs ε₁ near −3.5 and a small ε₂.", "From 0.3 eV, the lowest energy that is looked at, to 0.93 eV the crystal is hyperbolic: ε₁ is negative for one polarisation and positive for another, and in both larger in size than ε₂. The loss matters least at 0.65 eV, where ε is −68 + 11i across c and 12 + 0.36i along c. Its upper end is set by the negative ε₁, and just beyond it ε is −17 + 17i across c. The next widest such range is from 1.15 to 1.76 eV."]}, "run_times": {"this_property": ["r²SCAN+rVV10 single point with independent-particle optics (6 atoms, 192 k-points, 48-point k-mesh for the optics, 109 bands, k·p interpolation between the k-points): 43 s on 4 vCPUs (Intel Xeon)."]}}